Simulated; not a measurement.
{"formula": "IrWO6", "space_group": "P2_1/c", "property": "magnetic ground state among collinear orders", "method": {"name": "r²SCAN", "program": "The DFT code, and the DFT code for spin–orbit coupling, in r²SCAN's locally collinear form", "known_error": "On oxides and halides that come out as metals without a U in our tests, it told rightly whether a magnet has a net moment or is an antiferromagnet in 25 of 44, and gave moments to 32 of 38 that have no magnetic order. Its competing phases and elements may have used one too. Put on one zero, their energies agreed within 0.13 meV per atom in nine of ten, but about one magnetic run in fifty ended in another state."}, "notes": ["The moments are spins alone, and a site's is that within a sphere whose radius is about 0.4 of its atom's shortest bond. That holds only a third to three quarters of a 4d or 5d ion's spin.", "A label such as O1 counts that element's sites, in the structure's order.", "The values with spin–orbit coupling rest on a further run, with no atom moved and the spins started along c. All the others leave it out.", "Without a U, r²SCAN can turn an insulating oxide or halide with moments into a metal.", "The magnetic orders were compared without spin–orbit coupling, which is strong on Ir, and can change which is lowest.", "r²SCAN can give a metal moments that are too large, or that the real one lacks, and can choose the wrong order."], "caution": "Some of these results are doubtful; see the notes after them.", "structure": {"cell": {"a": 5.217, "b": 5.268, "c": 9.097, "beta": 125}, "sites": [["Ir", "2a", 0, 0, 0], ["W", "2d", 0.5, 0, 0.5], ["O", "4e", 0.1821, 0.2118, 0.4724], ["O", "4e", 0.3046, 0.0077, 0.2494], ["O", "4e", 0.2613, 0.7106, 0.4722]], "relaxed_in": "r²SCAN", "starting_structure": "a calculated one from the Alexandria database"}, "values": {"magnetic_order": "antiferromagnetic", "kind_of_order_is_decided_in_this_method": true, "net_moment_μB_per_formula_unit": 0.0, "site_moments_μB": {"Ir": [0.62, -0.62], "O1": [0.1, -0.1], "O2": [0.09, -0.09], "O3": [0.1, -0.1]}, "with_spin_orbit": {"sizes_of_spin_moments_μB": {"Ir": 0.56}}, "without_it_on_the_same_k_points": {"sizes_of_spin_moments_μB": {"Ir": 0.67}}, "list_of_orders": [{"order": "the ground state's order (spins opposed in none of the Ir–Ir pairs at 5.22 Å and 4/5 at 5.26 Å)", "energy_meV_per_magnetic_atom": -80}, {"order": "spins opposed in all of the Ir–Ir pairs at 5.22 Å and 3/5 at 5.26 Å", "energy_meV_per_magnetic_atom": -62}, {"order": "parallel spins (0.3 μB on Ir)", "energy_meV_per_magnetic_atom": 0}]}, "ground_state": {"method": "r²SCAN", "program": "The DFT code, and the DFT code for spin–orbit coupling, in r²SCAN's locally collinear form", "energy_above_hull_meV_per_atom": 113}, "notes_on_the_results": {"notes": ["By their coarse meshes of k-points, the list's energies can be several meV off.", "Spins are parallel out to 5.22 Å, and opposed in 4/5 of the Ir–Ir pairs at 5.26 Å and in none at 7.41 Å. The spins form alternating (001) layers, 3.7 Å apart.", "This is the lowest state found from 19 collinear starts. The list's distances and energies, per Ir, are from rougher runs with fewer k-points, on one structure close to the final one. With the full k-points, and relaxed only where that promised a gain, this state lies 84 meV per Ir below parallel spins.", "Spin–orbit coupling takes the ground state's density of states at the Fermi level from 0.15 to 0.19 per eV per atom.", "The run with the coupling was started afresh, and also from larger moments. The starts ended within 0.1 meV per atom of each other, and the first is given. The spins' common axis was held where it started, and another may be lower in energy.", "With spin–orbit coupling, Ir's spin density can point many ways within each atom, and r²SCAN has no unique form for that. The run with it takes the locally collinear form, which follows the spin's direction at each point. The gap and Ir's spin can depend strongly on that choice, and on the code. The projected form, which is the DFT code's default and takes only the spin along one axis, tends to give narrower gaps, and the multicollinear form wider ones. None is known to be the most accurate.", "The integral of the spin density's size, whatever its direction, is 1.52 μB per formula unit with the coupling and 1.79 without it."]}}